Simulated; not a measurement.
{"material": "amorphous La₀.₉Zr₀.₁O₁.₁₃N₀.₂₈ on GaN", "family": "amorphous insulators on GaN and silicon carbide", "design": {"channel": "GaN", "host": "La", "guest": "Zr", "share": 0.1, "nitrogen": 0.2}, "what": "one cell of amorphous La₀.₉Zr₀.₁O₁.₁₃N₀.₂₈", "formula": "La35Zr4N11O44", "method": "Quenched from the melt with the learned potential PET-MAD, which also gave the vibrations, and relaxed with its cell in r²SCAN (our DFT code). The gap with vibrations is from one snapshot, so its difference from the gap at rest is noisy. A gap is at Γ. It passes over one filled level for every 20 anions, and up to as many empty ones that are spread over fewer than ten atoms. The optical permittivity is from r²SCAN in VASP.", "check_against_measurements": {"summary": "Barriers for holes were compared with 18 photoemission values from three groups, mostly of simple oxides on GaN. A change of insulator within one group's values was 0.63 eV off, against 1.03 eV for predicting no change, but among the metal oxides alone it was hardly better than predicting no change. Barriers for electrons failed the same check (1.6 eV off, no better than no change), and oxynitrides, the interface's own dipole and the other properties are unchecked.", "properties": {"barrier for holes": {"bar": "missed, with an error in a change of 0.63 eV, where 0.5 was allowed and predicting no change gives 1.03", "least_change_taken_as_resolved": "0.65 eV"}}, "failed": {"barrier for electrons": "an error in a change of 1.63 eV, against a bar of 0.50 and 1.60 for predicting no change"}}, "known_limit": "Against 12 measured cases on GaN and SiC, ten of this method's conduction edges were within about 0.8 eV, as often high as low. MgO's was about 3 eV too low, and that of an oxide of Al and Ti 1.5 eV too high. So a change in the barrier for electrons between insulators was no better than predicting none.", "caveats": ["By our own rule, a cell is partly crystallised if its cations' strongest Bragg peak is over half a perfect crystal's. Glassy ones have 0.15 to 0.4 of it, and some lie between.", "The hybrid's gaps of these glasses can miss those of real films by about 2 eV either way. Silica's is 9.9 eV against a measured 8.9 (Afanas'ev and Stesmans, 2000), and MgO's barriers on GaN are 2.3 eV for holes and 0.1 for electrons, against a measured 1.2 and 2.8 (Supardan and colleagues, 2019)."], "quench_ps": 14.1, "partly_crystallised": false, "density_g_cm3": 5.556, "optical_permittivity_zz": 4.428, "gap_ev": {"r2scan": 2.226, "hse06": 3.0, "dielectric_dependent_pbe0": 3.551, "dielectric_dependent_pbe0_with_vibrations": 3.489}, "cations": {"La": {"anions_around": 5.771, "median_bond_angstrom": 2.456}, "Zr": {"anions_around": 4.25, "median_bond_angstrom": 2.072}}, "largest_force_left_ev_angstrom": 0.046, "structure_from_learned_potential": {"lattice_angstrom": [[12.119, 0.0, 0.0], [0.0, 12.119, 0.0], [0.0, 0.0, 12.119]], "sites_fractional": [["La", 0.713, 0.5595, 0.8421], ["Zr", 0.2573, 0.3935, 0.0219], ["La", 0.9834, 0.0098, 0.597], ["La", 0.2773, 0.6429, 0.8939], ["Zr", 0.6387, 0.8982, 0.2421], ["La", 0.2128, 0.7837, 0.4259], ["La", 0.976, 0.5424, 0.397], ["La", 0.0806, 0.9366, 0.9228], ["O", 0.6432, 0.6991, 0.2175], ["La", 0.5204, 0.7051, 0.3686], ["N", 0.6669, 0.8656, 0.4091], ["O", 0.8543, 0.5381, 0.0033], ["La", 0.0537, 0.0087, 0.2822], ["La", 0.3261, 0.8475, 0.136], ["N", 0.4647, 0.868, 0.2665], ["N", 0.3096, 0.288, 0.8953], ["O", 0.339, 0.401, 0.5264], ["La", 0.4958, 0.2402, 0.5906], ["N", 0.6339, 0.0739, 0.2449], ["Zr", 0.9591, 0.1635, 0.0303], ["La", 0.5559, 0.8188, 0.8922], ["O", 0.1242, 0.6219, 0.7618], ["La", 0.87, 0.8305, 0.3767], ["O", 0.0843, 0.1719, 0.61], ["O", 0.6459, 0.6656, 0.9853], ["La", 0.4941, 0.599, 0.1129], ["La", 0.0091, 0.7296, 0.6484], ["O", 0.117, 0.6235, 0.5133], ["La", 0.9994, 0.5168, 0.8687], ["La", 0.7751, 0.369, 0.0755], ["O", 0.1192, 0.5066, 0.2684], ["La", 0.4709, 0.5654, 0.6188], ["O", 0.6244, 0.6016, 0.4966], ["La", 0.2922, 0.9721, 0.6849], ["O", 0.5879, 0.6834, 0.7409], ["O", 0.0883, 0.2855, 0.0203], ["La", 0.7854, 0.1943, 0.313], ["La", 0.7303, 0.7247, 0.6065], ["O", 0.5291, 0.0499, 0.5663], ["La", 0.9438, 0.3003, 0.574], ["O", 0.4852, 0.4952, 0.3009], ["O", 0.2875, 0.3536, 0.1879], ["O", 0.3161, 0.6624, 0.2146], ["O", 0.801, 0.8682, 0.1979], ["N", 0.6599, 0.3459, 0.2221], ["O", 0.689, 0.3733, 0.8958], ["N", 0.8638, 0.6337, 0.7488], ["O", 0.0996, 0.8969, 0.7193], ["O", 0.4275, 0.932, 0.8134], ["O", 0.4968, 0.177, 0.058], ["La", 0.1432, 0.22, 0.8082], ["La", 0.2305, 0.226, 0.4887], ["O", 0.0446, 0.384, 0.7263], ["O", 0.8301, 0.1586, 0.6517], ["La", 0.0944, 0.3162, 0.2276], ["O", 0.829, 0.8914, 0.6122], ["O", 0.8795, 0.6766, 0.4947], ["O", 0.9164, 0.2643, 0.1777], ["Zr", 0.6386, 0.0947, 0.0798], ["O", 0.2225, 0.0466, 0.8664], ["O", 0.5623, 0.4098, 0.6677], ["N", 0.154, 0.5312, 0.9951], ["N", 0.7768, 0.1701, 0.009], ["La", 0.4049, 0.1152, 0.8954], ["O", 0.4209, 0.7442, 0.0007], ["O", 0.099, 0.3755, 0.4737], ["O", 0.4072, 0.2, 0.3933], ["O", 0.9412, 0.6728, 0.2483], ["O", 0.6548, 0.2447, 0.4654], ["O", 0.1767, 0.7862, 0.0037], ["N", 0.8867, 0.0532, 0.4091], ["O", 0.2939, 0.9412, 0.4939], ["O", 0.3466, 0.5225, 0.7534], ["La", 0.6643, 0.429, 0.4043], ["La", 0.7973, 0.6997, 0.1112], ["O", 0.1489, 0.1624, 0.3246], ["O", 0.8546, 0.3877, 0.4178], ["N", 0.0261, 0.0304, 0.0916], ["La", 0.474, 0.3869, 0.8499], ["O", 0.3165, 0.1602, 0.6637], ["La", 0.1167, 0.6575, 0.1481], ["La", 0.4473, 0.0123, 0.4014], ["La", 0.7376, 0.2059, 0.8169], ["La", 0.3029, 0.5013, 0.3501], ["N", 0.3965, 0.4875, 0.9939], ["O", 0.0456, 0.8697, 0.4677], ["O", 0.3611, 0.6503, 0.4721], ["O", 0.609, 0.9372, 0.0435], ["La", 0.4752, 0.2807, 0.2266], ["O", 0.1683, 0.8469, 0.2507], ["O", 0.5505, 0.1943, 0.7936], ["La", 0.7153, 0.0329, 0.5281], ["La", 0.19, 0.487, 0.6307], ["O", 0.9877, 0.1162, 0.8705]]}, "structure_after_r2scan": {"lattice_angstrom": [[12.304, 0.361, -0.266], [0.361, 12.248, 0.065], [-0.266, 0.065, 12.084]], "sites_fractional": [["La", 0.7219, 0.5689, 0.8477], ["Zr", 0.282, 0.3922, 0.0229], ["La", 0.979, 0.0115, 0.5959], ["La", 0.2744, 0.6396, 0.9016], ["Zr", 0.6305, 0.9249, 0.252], ["La", 0.2101, 0.7739, 0.4316], ["La", 0.9857, 0.5366, 0.4064], ["La", 0.0834, 0.9379, 0.9202], ["O", 0.654, 0.6208, 0.2551], ["La", 0.5245, 0.7159, 0.3662], ["N", 0.6601, 0.8747, 0.4127], ["O", 0.8599, 0.5371, 0.0074], ["La", 0.0522, 0.0141, 0.2829], ["La", 0.3148, 0.8447, 0.1366], ["N", 0.47, 0.8773, 0.2523], ["N", 0.311, 0.2926, 0.8873], ["O", 0.3298, 0.3916, 0.5257], ["La", 0.4936, 0.2553, 0.5719], ["N", 0.6351, 0.0931, 0.2363], ["Zr", 0.9525, 0.1571, 0.0247], ["La", 0.5439, 0.8165, 0.9002], ["O", 0.1214, 0.6145, 0.7724], ["La", 0.873, 0.8314, 0.3759], ["O", 0.0802, 0.1657, 0.6127], ["O", 0.6408, 0.6586, 0.0018], ["La", 0.4945, 0.5885, 0.1204], ["La", 0.0092, 0.7279, 0.653], ["O", 0.1245, 0.6182, 0.5236], ["La", 0.0061, 0.512, 0.879], ["La", 0.7778, 0.3661, 0.0642], ["O", 0.1233, 0.4976, 0.2765], ["La", 0.4776, 0.584, 0.6263], ["O", 0.6222, 0.6158, 0.5051], ["La", 0.2742, 0.9713, 0.6875], ["O", 0.5961, 0.6954, 0.7465], ["O", 0.072, 0.2763, 0.0074], ["La", 0.7926, 0.2093, 0.314], ["La", 0.7342, 0.7324, 0.6092], ["O", 0.5444, 0.0657, 0.5588], ["La", 0.9435, 0.3088, 0.5902], ["O", 0.4829, 0.4713, 0.3012], ["O", 0.2977, 0.3423, 0.1873], ["O", 0.3163, 0.6604, 0.217], ["O", 0.7622, 0.8484, 0.1894], ["N", 0.6748, 0.3518, 0.2076], ["O", 0.7, 0.3777, 0.8749], ["N", 0.8624, 0.6388, 0.7517], ["O", 0.0932, 0.8935, 0.7239], ["O", 0.42, 0.9241, 0.7999], ["O", 0.5116, 0.2137, 0.0416], ["La", 0.1405, 0.2176, 0.8246], ["La", 0.2197, 0.227, 0.4924], ["O", 0.0456, 0.3824, 0.7415], ["O", 0.8272, 0.163, 0.6371], ["La", 0.1025, 0.3159, 0.2011], ["O", 0.8325, 0.8934, 0.6096], ["O", 0.8821, 0.6789, 0.4957], ["O", 0.9209, 0.2557, 0.175], ["Zr", 0.6396, 0.1123, 0.0656], ["O", 0.2273, 0.0425, 0.8762], ["O", 0.5539, 0.4176, 0.6631], ["N", 0.1624, 0.5212, 0.0063], ["N", 0.7772, 0.171, 0.9975], ["La", 0.4196, 0.1111, 0.8816], ["O", 0.4133, 0.7421, 0.005], ["O", 0.0898, 0.3812, 0.5034], ["O", 0.3961, 0.1877, 0.3978], ["O", 0.95, 0.6761, 0.2564], ["O", 0.6275, 0.2713, 0.4327], ["O", 0.1695, 0.7773, 0.0092], ["N", 0.8833, 0.0406, 0.3951], ["O", 0.3024, 0.917, 0.5029], ["O", 0.3529, 0.5371, 0.7533], ["La", 0.6691, 0.4553, 0.3853], ["La", 0.7853, 0.6699, 0.1379], ["O", 0.137, 0.1706, 0.323], ["O", 0.8567, 0.3904, 0.424], ["N", 0.0231, 0.0228, 0.0914], ["La", 0.4818, 0.384, 0.8454], ["O", 0.3172, 0.1476, 0.6542], ["La", 0.1179, 0.6531, 0.1533], ["La", 0.4369, 0.006, 0.4201], ["La", 0.7345, 0.2044, 0.8047], ["La", 0.311, 0.495, 0.3532], ["N", 0.407, 0.4851, 0.9947], ["O", 0.0448, 0.8626, 0.476], ["O", 0.3743, 0.6509, 0.4643], ["O", 0.5764, 0.9897, 0.9817], ["La", 0.498, 0.2731, 0.244], ["O", 0.1684, 0.8481, 0.258], ["O", 0.5483, 0.2019, 0.7825], ["La", 0.7185, 0.037, 0.5193], ["La", 0.196, 0.4781, 0.6474], ["O", 0.9828, 0.1109, 0.8656]]}, "run_times": ["r²SCAN and HSE06 on the channel's crystal in our DFT code (4 atoms): 11 s on 16 vCPUs (Intel Xeon).", "melt, quench and vibrations of the glass with PET-MAD, 6 runs (94 atoms): 1,153 to 1,709 s each on 4 vCPUs (AMD EPYC).", "r²SCAN relaxation of the glass in our DFT code, 6 runs (94 atoms): 310 to 923 s each on 16 vCPUs (Intel Xeon).", "levels of the glass in our DFT code, once with HSE06 and twice with dielectric-dependent PBE0, 6 runs (94 atoms): 392 to 579 s each on 16 vCPUs (Intel Xeon).", "melt and quench of the insulator on the channel with PET-MAD, 10 runs (275 atoms): 778 to 1,650 s each on 16 vCPUs (AMD EPYC, Intel Xeon).", "r²SCAN relaxation of the stack in our DFT code, 10 runs (365 atoms): 653 to 1,180 s each on 16 vCPUs (AMD EPYC, Intel Xeon)."]}